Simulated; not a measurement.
{"material": "A free film of polar orthorhombic (Pca2₁) Hf0.5Zr0.5O2 with (101) faces, 8 layers of cations thick, in a 1×2 cell, at its crystal's own lattice, with 1 × (OH⁻ added on the polarisation's positive face and H⁺ added on its negative one) in the cell", "series": ["A free film of polar orthorhombic (Pca2₁) Hf0.5Zr0.5O2 with (101) faces, 8 layers of cations thick, in a 1×2 cell, at its crystal's own lattice. What changes is what cancels the polarisation's bound charge.", "A free film of a compound in the phase polar orthorhombic (Pca2₁) with (101) faces, 8 layers of cations thick, in a 1×2 cell, at its crystal's own lattice, with 1 × (OH⁻ added on the polarisation's positive face and H⁺ added on its negative one) in the cell. What changes is the compound.", "A free film of polar orthorhombic (Pca2₁) Hf0.5Zr0.5O2 with (101) faces, 8 layers of cations thick, in a 1×2 cell, at its crystal's own lattice, with n × (OH⁻ added on the polarisation's positive face and H⁺ added on its negative one) in the cell. What changes is the number n."], "method": "Plane-wave PAW DFT in VASP 6.6.1, with static nuclei and a 600 eV cutoff, on a neutral periodic film of Zr16Hf16O65H2 with 14 Å of vacuum and a dipole correction. It was cut from the crystal's r²SCAN+rVV10 structure (indexed on a cell of 5.248, 5.039 and 5.061 Å at 90.0°, 90.2° and 90.0°), with a face of 5.039 × 14.608 Å at 90.0°. Hf and Zr fill alternate planes, which cross the film. Energies are on a 2×1 k-mesh that is shifted off Γ. Levels are on a 2×1 one with Γ, which can miss a band's edge, and so are HSE06's energies, as differences from r²SCAN+rVV10's. One-shot HSE06 is HSE06's energy and levels on r²SCAN+rVV10's orbitals, without self-consistency. There is no vibrational energy, substrate or electrode. The learned potential PET-MAD, with an electrostatic term of ours, relaxed 849 arrangements of a face on 1 cut of the crystal, with the inside held, and then 48 whole films. It also relaxed 1 start made from the forms that like films take at another thickness or strain, in a smaller cell or in a like compound, or from its own with Hf and Zr exchanged. With steps from PET-MAD, r²SCAN+rVV10 relaxed 6 structures, and this is the lowest that keeps the phase. The others ended +0.00, +0.02, +0.02, +0.03 and +0.03 eV from it. No larger cell was searched, and no other phase unless this film or a like one fell into it. Its cations were cut only as they can be in the face's smallest cell. Every atom was free, with no symmetry. The other functionals' values are single points on that structure and on its crystal's. By our own marks, a film keeps its phase if at most a twentieth of its middle layers' bonds break, as few are new, and as vectors they lie within 0.35 Å of the crystal's on average. A bond that moves by over 1.2 Å counts as broken.", "known_errors": ["We have no measured energy for this sort of ending.", "The crystals' ionisation energies in HSE06, one-shot or self-consistent, against 9 from photoemission on oxides and GaN: 7% off on average (our mark is 10%), and 3 are too large in size; the changes between them are 71% off (mark 50%), and 24 of 27 go the right way. This missed our marks.", "A search with twice the effort, from another seed, found a lower form, by over 0.02 J/m², in 3 of 34 films with an ending or moved ions that keep their phase. The largest gain was 0.09 J/m², or 8% of their mean surface energy.", "The records give the forms so found, but a film with no such start may have missed as much.", "With hydrogen on the faces, the levels depend on which of several nearly tied arrangements is lowest. In 33 of our first 94 watered films with several forms, those within 0.1 eV of each other differed by over 0.5 eV in the vacuum's step, and by up to 1.9 eV, or 30% of an ionisation energy.", "In PBEsol, Quantum ESPRESSO's energies for each area differ from VASP's by 1.1% on average, in 82 of our bare films.", "On average over the 306 of our bare Hf0.5Zr0.5O2 films that had both, one-shot HSE06 differs from self-consistent HSE06 by 0.2% in the energy for each area, +0.05 eV (+0.6%) in the ionisation energy and +0.13 eV (+2.4%) in the gap."], "doubts": ["Some of these results are doubtful; see the notes after them."], "thickness_at_the_crystal's_density_nm": 1.45, "r²SCAN+rVV10_phase": "Of the 162 bonds that its middle has as cut, it has broken 0, and it has made 1 new. As vectors they lie 0.14 Å from the crystal's. The coordination there is 6.7. So it keeps its phase.", "energies": {"about": "The film's energy over that of its crystal and the gases, for the area of its two faces, so it's their mean. The cell takes up 1 H2O, as free molecules at 0 K.", "excess_energy_J_per_m2": {"r²SCAN+rVV10": 1.799, "r²SCAN": 1.556, "PBEsol": 1.47, "LDA": 1.68, "one-shot HSE06": 1.437, "spread_as_percent_of_the_main_value": 20}, "the_compound's_usual_phase": "monoclinic (P2₁/c)", "the_film's_energy_over_that_phase's_crystal_and_the_gases_meV_per_cation": {"r²SCAN+rVV10": 555.3, "r²SCAN": 501.4, "PBEsol": 477.2, "LDA": 525.8, "one-shot HSE06": 478.9}, "its_own_crystal's_part_of_that_meV_per_cation": {"r²SCAN+rVV10": 38.7, "r²SCAN": 54.6, "PBEsol": 55.2, "LDA": 43.3, "one-shot HSE06": 66.1}, "energy_of_the_change_from_the_bare_film_eV": {"for": "each pair of charges", "r²SCAN+rVV10": -3.749, "r²SCAN": -3.628, "PBEsol": -3.327, "LDA": -3.449, "one-shot HSE06": -3.359, "methods_agree_on_the_sign": "yes"}}, "r²SCAN+rVV10_stress": {"about": "The film's stress beyond its crystal's, as the mean of its two faces. It's positive where a face would shrink, and x is along the cell's first axis.", "excess_stress_N_per_m": {"xx": -1.14, "yy": 3.37, "xy": -0.29}}, "r²SCAN+rVV10_polarisation": {"the_crystal's_bound_charge_by_formal_charges": "1.73 e on each face of the cell (38 μC/cm²), positive on the bottom", "opposite_charge_of_the_moved_ions_e": 1, "cations'_mean_shift_against_the_anions_along_x_y_and_the_normal_A": {"in_the_crystal": [0.0, -0.211, -0.197], "in_the_film's_middle": [-0.002, -0.198, -0.145]}, "about_that_shift": "The film's is the crystal's, plus the mean change in each middle cation's offset from the centre of the 8 anions that are its nearest in the unstrained crystal.", "that_shift_in_the_middle_along_the_crystal's_as_percent_of_it": 85}, "levels_eV": {"the_top's_vacuum_over_the_bottom's": {"r²SCAN+rVV10": 0.7, "r²SCAN": 0.7, "PBEsol": 0.62, "LDA": 0.6}, "about_the_edges": "Against the vacuum beside each face. The film's own edges are its last filled and first empty levels, wherever in the film they lie. The crystal's edges are those of the bulk, placed by the mean potential at the middle layers' cations, so they leave out surface states and confinement.", "the_film's_own_edges": {"r²SCAN+rVV10": {"top": {"ionisation_energy": 6.18, "electron_affinity": 2.82}, "bottom": {"ionisation_energy": 5.48, "electron_affinity": 2.12}, "gap": 3.36}, "one-shot HSE06": {"top": {"ionisation_energy": 6.93, "electron_affinity": 2.5}, "bottom": {"ionisation_energy": 6.24, "electron_affinity": 1.81}, "gap": 4.43}}, "the_crystal's_edges": {"r²SCAN+rVV10": {"top": {"ionisation_energy": 6.88, "electron_affinity": 2.37}, "bottom": {"ionisation_energy": 6.18, "electron_affinity": 1.68}, "gap": 4.5}, "one-shot HSE06": {"top": {"ionisation_energy": 7.62, "electron_affinity": 1.9}, "bottom": {"ionisation_energy": 6.93, "electron_affinity": 1.21}, "gap": 5.72}}, "change_in_the_crystal's_ionisation_energy_from_the_bare_film_as_the_faces'_mean": {"r²SCAN+rVV10": -0.13, "one-shot HSE06": -0.13, "methods_agree_on_the_sign": "yes"}}, "r²SCAN+rVV10_structure": {"about": "Coordinations are Hoppe's effective ones, with their weighted bond lengths. An anion's charge is Bader's, with its hydrogens'. A face's anions are those down to 1.2 Å under its outer layer of cations.", "space_group_within_0.05_A": "P1", "its_cut_leaves_two_like_faces": false, "the_crystal": {"coordination": 6.8, "bond_A": 2.139, "bader_charge_e": 2.67, "anions": ["8 O on 3 cations at 2.11 Å, -1.33 e", "8 O on 4 cations at 2.18 Å, -1.34 e"]}, "layers_of_cations_from_the_top": {"coordination": [5.2, 6.4, 6.7, 6.6, 6.7, 6.7, 6.4, 5.2], "bond_A": [2.076, 2.129, 2.139, 2.135, 2.136, 2.136, 2.132, 2.069], "bader_charge_e": [2.61, 2.67, 2.67, 2.67, 2.67, 2.67, 2.65, 2.59]}, "spacings_between_them_A": [1.628, 1.931, 1.806, 1.829, 1.811, 1.95, 1.525], "their_changes_from_the_crystal's_percent": [-10.5, 6.2, -0.7, 0.6, -0.4, 7.3, -16.1], "each_face's_anions_and_any_foreign_ones_inside": {"top": ["2 O on 2 cations at 2.01 Å, -1.25 e", "7 O on 3 cations at 2.12 Å, -1.31 e", "1 OH on 1 cation at 1.94 Å, -0.65 e"], "bottom": ["3 O on 2 cations at 2.01 Å, -1.26 e", "5 O on 3 cations at 2.13 Å, -1.32 e", "1 OH on 2 cations at 2.23 Å, -0.68 e"]}, "cell_A": [[5.039, 0.0, 0.0], [0.0, 14.608, 0.0], [0.0, 0.0, 30.8]], "fractional_positions": {"H": "0.7446 0.6185 0.7725; 0.8431 0.6020 0.2275", "O": "0.8127 0.6181 0.7436; 0.8563 0.9867 0.7083; 0.4768 0.7523 0.6870; 0.5663 0.2333 0.6836; 0.0694 0.3040 0.6806; 0.5667 0.5007 0.6765; 0.9578 0.7705 0.6748; 0.4275 0.9991 0.6729; 0.0697 0.6060 0.6508; 0.0345 0.1148 0.6447; 0.4607 0.3633 0.6224; 0.9075 0.9229 0.6203; 0.4334 0.8637 0.6200; 0.9468 0.4220 0.6197; 0.5286 0.6364 0.6195; 0.5100 0.1261 0.6174; 0.9383 0.2469 0.5879; 0.9412 0.7462 0.5852; 0.5469 0.4972 0.5659; 0.5312 0.9935 0.5624; 0.0778 0.5573 0.5621; 0.4705 0.2568 0.5586; 0.0550 0.0533 0.5577; 0.4735 0.7565 0.5555; 0.0593 0.3768 0.5275; 0.0599 0.8763 0.5264; 0.4596 0.1234 0.5042; 0.4670 0.6241 0.5037; 0.5320 0.3879 0.5022; 0.9259 0.1856 0.5008; 0.9334 0.6846 0.4994; 0.5345 0.8858 0.4976; 0.9320 0.5079 0.4711; 0.9417 0.0059 0.4654; 0.5339 0.2550 0.4466; 0.5436 0.7518 0.4429; 0.0667 0.3163 0.4423; 0.4580 0.5149 0.4416; 0.4668 0.0162 0.4402; 0.0714 0.8155 0.4384; 0.0689 0.1382 0.4116; 0.0764 0.6379 0.4099; 0.4596 0.3851 0.3882; 0.9229 0.4505 0.3865; 0.4626 0.8840 0.3841; 0.5354 0.1483 0.3804; 0.9286 0.9462 0.3788; 0.5546 0.6352 0.3783; 0.9310 0.2660 0.3533; 0.0008 0.7759 0.3391; 0.5313 0.0168 0.3269; 0.4959 0.7641 0.3262; 0.0614 0.5777 0.3259; 0.0566 0.0819 0.3235; 0.4591 0.2823 0.3219; 0.5242 0.5026 0.3187; 0.0564 0.4018 0.2978; 0.9955 0.9185 0.2808; 0.4755 0.8947 0.2678; 0.8957 0.2309 0.2660; 0.3825 0.6466 0.2639; 0.4270 0.1435 0.2636; 0.8717 0.7299 0.2614; 0.8594 0.5518 0.2478; 0.3593 0.4004 0.2344", "Hf": "0.7342 0.6435 0.6832; 0.7032 0.1000 0.6780; 0.2475 0.2387 0.6311; 0.2417 0.7391 0.6309; 0.7364 0.3670 0.5660; 0.7263 0.8647 0.5645; 0.2650 0.4993 0.5086; 0.2649 0.9952 0.5055; 0.7297 0.1279 0.4474; 0.7356 0.6233 0.4463; 0.2664 0.2568 0.3900; 0.2864 0.7503 0.3876; 0.7446 0.3870 0.3362; 0.7241 0.8841 0.3261; 0.2804 0.0169 0.2774; 0.2352 0.5129 0.2683", "Zr": "0.7008 0.8804 0.6762; 0.7312 0.3680 0.6720; 0.2905 0.5060 0.6213; 0.2484 0.9998 0.6148; 0.7254 0.1340 0.5586; 0.7359 0.6353 0.5583; 0.2622 0.2625 0.5007; 0.2665 0.7615 0.4980; 0.7314 0.3936 0.4436; 0.7379 0.8922 0.4381; 0.2550 0.0249 0.3832; 0.2730 0.5241 0.3794; 0.7233 0.1609 0.3167; 0.7220 0.6437 0.3079; 0.2158 0.7803 0.2775; 0.2455 0.2878 0.2656"}}, "notes_on_the_results": {"doubts": ["By formal charges, the crystal's polarisation and any moved ions leave over 11 μC/cm² on each face. So its energy and stress include those of the field and the changed polarisation throughout it, and aren't its faces' own.", "The bare film that its change counts from is only metastable, 0.21 J/m² over one that has left the phase, in r²SCAN+rVV10."]}, "run_times": ["a crystal's r²SCAN+rVV10 relaxation in VASP, with steps from PET-MAD, 5 runs (12 to 24 atoms): 246 to 776 s each on 16 vCPUs (AMD EPYC, Intel Xeon).", "a search of the faces with the learned potential PET-MAD, 5 runs (48 to 99 atoms): 270 to 813 s each on 16 vCPUs (AMD EPYC, Intel Xeon).", "a film's r²SCAN+rVV10 relaxation in VASP, with steps from PET-MAD, 6 runs (99 atoms): 829 to 1,988 s each on 32 vCPUs (AMD EPYC, Intel Xeon).", "relaxations with the learned potential PET-MAD, 6 runs (48 to 99 atoms): 37 to 87 s each on 8 vCPUs (AMD EPYC, Intel Xeon).", "a film's single points in VASP, in r²SCAN+rVV10, r²SCAN, PBEsol and the LDA, with Bader's charges by critic2 (99 atoms): 3,083 s on 32 vCPUs (AMD EPYC).", "a film's one-shot HSE06 single point in VASP, after one in r²SCAN+rVV10 (99 atoms): 1,924 s on 32 vCPUs (AMD EPYC).", "a crystal's single points in VASP, in r²SCAN+rVV10, r²SCAN, PBEsol and the LDA, with Bader's charges by critic2, 3 runs (12 to 24 atoms): 169 to 322 s each on 16 vCPUs (AMD EPYC).", "a crystal's one-shot HSE06 single point in VASP, after one in r²SCAN+rVV10 (24 atoms): 235 s on 16 vCPUs (AMD EPYC).", "a crystal's one-shot HSE06 single point in VASP, after one in r²SCAN+rVV10, 3 runs (12 atoms): 174 to 288 s each on 8 vCPUs (AMD EPYC).", "a film's r²SCAN+rVV10 relaxation in VASP, with steps from PET-MAD, 5 runs (48 atoms): 386 to 1,364 s each on 16 vCPUs (AMD EPYC, Intel Xeon).", "a film's single points in VASP, in r²SCAN+rVV10, r²SCAN, PBEsol and the LDA, with Bader's charges by critic2 (48 atoms): 1,227 s on 16 vCPUs (AMD EPYC).", "a film's one-shot HSE06 single point in VASP, after one in r²SCAN+rVV10 (48 atoms): 612 s on 16 vCPUs (AMD EPYC).", "a film's HSE06 single point in VASP, after one in r²SCAN+rVV10 (48 atoms): 5,408 s on 32 vCPUs (Intel Xeon).", "a crystal's single points in VASP, in r²SCAN+rVV10, r²SCAN, PBEsol and the LDA, with Bader's charges by critic2 (12 atoms): 143 s on 8 vCPUs (Intel Xeon).", "a crystal's HSE06 single point in VASP, after one in r²SCAN+rVV10 (12 atoms): 976 s on 32 vCPUs (AMD EPYC).", "a molecule's r²SCAN+rVV10 relaxation in VASP, and its single points in the other functionals (3 atoms): 457 s on 16 vCPUs (AMD EPYC)."]}